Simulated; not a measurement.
{"formula": "Co2TiIn", "space_group": "P4/mmm", "property": "altermagnetism and spin splitting", "method": {"name": "r²SCAN", "program": "dft", "known_error": "Its classing of a given order agreed with a second analysis for all 137 antiferromagnets in our tests, so it is as sure as the calculated order and structure."}, "notes": ["In the calculated order, spins are opposed in all of the Co–Co pairs at 2.73 Å and in none at 3.04 Å. The real crystal's pattern can be another.", "The remaining notes are on the crystal's structure and ground state.", "r²SCAN puts the magnetic metals Cr, Fe and Co too low in energy beside many of their compounds, so one that has been made can seem unstable, most of all where that element is among its competing phases.", "r²SCAN can give a metal moments that are too large, or that the real one lacks, and can choose the wrong order."], "structure": {"cell": {"a": 3.037, "c": 6.178}, "sites": [["Co", "2g", 0, 0, 0.2211], ["Ti", "1c", 0.5, 0.5, 0], ["In", "1d", 0.5, 0.5, 0.5]], "relaxed_in": "r²SCAN", "starting_structure": "a calculated one from the Open Quantum Materials Database"}, "values": {"is_altermagnet": false, "largest_spin_moment_within_a_sphere_μB": 1.3}, "ground_state": {"method": "r²SCAN", "program": "dft", "energy_above_hull_meV_per_atom": 40, "magnetic_order": "antiferromagnetic"}, "notes_on_the_results": {"notes": ["It isn't an altermagnet, since a translation takes one spin's atoms to the other's, which makes the two spins' bands the same at every k-point. None of the orders that were searched is one.", "The remaining notes are on the crystal's structure and ground state.", "The crystal lies 40 meV per atom above another structure of this formula, one from the Materials Project in space group Fm-3m."]}}